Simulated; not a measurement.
{"formula": "AgInSnTe4", "space_group": "I-4", "property": "refractive index and optical absorption", "method": {"name": "r²SCAN+rVV10 by independent particles, moved to HSE06's gap, without excitons, local fields, phonons or spin–orbit coupling", "program": "dft", "known_error": "In our tests on 54 crystals with direct gaps over 1.2 eV, it missed the refractive index measured below the gap by 3% on average, while Abbe numbers were about a quarter too high, and absorption near the edge was often only half the measured."}, "notes": ["If p, d or f levels of Te form a band edge, spin–orbit coupling mixes them, which can shrink the spread between polarisations.", "The onsets share the error of HSE06's gap. In our tests on 80 compounds of Cu or Ag, HSE06 missed the measured gap by 0.35 eV on average, and was usually too narrow.", "The remaining notes are on the crystal's structure and ground state.", "r²SCAN+rVV10 puts Cu's and Ag's filled d levels too high, so such a compound's gap is typically 0.6 to 1.1 eV too narrow, and can close.", "With spin–orbit coupling a gap in r²SCAN+rVV10 is usually too narrow, so it needn't be nearer the real one than the gap without."], "caution": "Some of these results are doubtful; see the notes after them.", "values": {"refractive_index_at_long_wavelengths": 3.2, "electronic_permittivity": 10.2, "refractive_index_at_589_nm": 4.21, "refractive_index_at_589_nm_by_polarisation": {"across c": 4.22, "along c": 4.18}, "birefringence_at_long_wavelengths": 0.014, "birefringence_at_589_nm": 0.045, "abbe_number": null, "onset_of_direct_absorption_at_1_per_μm_eV": 1.36, "onset_above_band_gap_eV": 0.05, "onset_of_direct_absorption_at_10_per_μm_eV": 1.93, "direct_absorption_at_589_nm_per_μm": 29, "efficiency_of_an_ideal_solar_cell_0.5_μm_thick_by_direct_absorption_percent": 31.1}, "structure": {"cell": {"a": 6.244, "c": 12.245}, "sites": [["Ag", "2a", 0, 0, 0], ["In", "2c", 0, 0.5, 0.25], ["Sn", "2b", 0, 0, 0.5], ["Te", "8g", 0.2207, 0.2768, 0.6371]], "relaxed_in": "r²SCAN+rVV10", "starting_structure": "a guess, made by putting other elements into another crystal's structure, and relaxing or resizing it with learned potentials"}, "ground_state": {"method": "r²SCAN+rVV10", "program": "dft", "energy_above_hull_meV_per_atom": 5, "magnetic_order": "none"}, "notes_on_the_results": {"notes": ["Every transition is moved up by 0.36 eV, which makes the least direct gap 1.31 eV, as in HSE06. That is also its band gap.", "The transition across r²SCAN+rVV10's least direct gap, at Γ, is allowed: its Kane energy 2|p|²/m is 6.13 eV, as a mean over polarisations (9.2 across c and 0.00 along c). That is summed over the 2 transitions within about 0.03 eV of the lowest.", "Some polarisation reaches 1 per μm at 1.33 eV, and at 1.49 eV all of them do, a spread of 0.16 eV. By axis, it is first reached at 1.33 eV across c and 1.49 eV along c.", "Up to 8 eV, the mean ε₂, smoothed by 0.1 eV, has peaks of 12 at 2.2 eV and 13 at 4.7 eV.", "Light of 589 nm lies above the direct gap, so the index there is the real part of a complex one, which we haven't tested and which can change fast with the wavelength. The mean index doesn't rise from 656 nm to 486, where it is 4.24 and 3.19, so it has no Abbe number.", "Sunlight (AM1.5G) offers 35.7 mA/cm² above the band gap of 1.31 eV, of which a film 500 nm thick on a mirror, with no reflection at its front, absorbs 33.5. With only the radiative loss of a perfect absorber with that gap, a film's efficiency would be 31.1%.", "Spin–orbit coupling, which is left out, narrows the least direct gap by 0.31 eV, and may move the onsets by as much. A solar cell's efficiency could be far from this one."]}, "run_times": {"this_property": ["HSE06 single point with band energies (7 atoms, 75 k-points, bands at 3 k-points): 43 s on 16 vCPUs (AMD EPYC).", "HSE06 single point (7 atoms, 75 k-points): 33 s on 16 vCPUs (AMD EPYC).", "r²SCAN+rVV10 single point with independent-particle optics, 2 runs (7 atoms, 128 k-points): 44 s (1 k-point for the optics, 13 empty bands) and 3.1 min (42 empty bands, k·p interpolation between the k-points) on 4 vCPUs (AMD EPYC).", "Together these used 36 vCPU-minutes."]}}